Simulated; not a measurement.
{"formula": "CuTi2S4", "space_group": "Fd-3m", "property": "Raman spectrum", "method": {"name": "harmonic modes at Γ, from force constants by displacements in r²SCAN", "program": "The DFT code, with our own scripts for the modes and their symmetries", "known_error": "In our tests on 8 metals, half of 23 measured Raman lines were met within 2.1%, but three were 13 to 15% off."}, "notes": ["Only a few kinds of bond are examined in naming a mode's motion, so it may also stretch others.", "The lines' areas aren't calculated.", "Scattering by magnons is left out.", "The k-points can move a metal's low modes far: in our tests a denser mesh raised one by half in one metal, and made a large imaginary one real in another.", "The remaining notes are on the crystal's structure and ground state.", "Without a U, r²SCAN can turn an insulating sulfide or selenide with moments into a metal, as r²SCAN did GaV₄S₈ in our tests, though most such metals had no gap in HSE06 either."], "caution": "Some of these results are doubtful; see the notes after them.", "structure": {"origin_choice": 2, "cell": {"a": 9.982}, "sites": [["Cu", "8a", 0.125, 0.125, 0.125], ["Ti", "16d", 0.5, 0.5, 0.5], ["S", "32e", 0.2547, 0.2547, 0.2547]], "relaxed_in": "r²SCAN", "starting_structure": "a measured one from the Crystallography Open Database"}, "values": {"lines_allowed_by_symmetry": 5, "strongest_line_cm-1": null, "strongest_line_percent_of_area": null, "strongest_line_efficiency_1e-9_per_cm_per_sr": null, "total_efficiency_1e-9_per_cm_per_sr": null, "lines": [{"frequency_cm-1": 133, "symmetry": "T2g", "kinetic_energy_and_motion": "Cu 91%"}, {"frequency_cm-1": 239, "symmetry": "Eg", "kinetic_energy_and_motion": "S 100%"}, {"frequency_cm-1": 289, "symmetry": "T2g", "kinetic_energy_and_motion": "S 97%"}, {"frequency_cm-1": 356, "symmetry": "T2g", "kinetic_energy_and_motion": "S 94%; stretches Cu–S"}, {"frequency_cm-1": 402, "symmetry": "A1g", "kinetic_energy_and_motion": "S 100%; stretches Cu–S"}], "optical_modes_by_where_symmetry_allows_them": {"Raman": "A1g + Eg + 3T2g", "infrared": "4T1u", "neither Raman nor infrared": "2A2u + 2Eu + T1g + 2T2u"}}, "ground_state": {"method": "r²SCAN", "program": "dft", "energy_above_hull_meV_per_atom": 0, "magnetic_order": "ferromagnetic"}, "notes_on_the_results": {"notes": ["In r²SCAN the crystal has no gap, so any laser would be in resonance.", "A separate calculation of its harmonic spectrum, by frozen waves, found no imaginary mode at its own wavevectors.", "The remaining notes are on the crystal's structure and ground state.", "Only estimates put some other structures of this formula higher, so one may still be lower. They rest partly on a stored DFT result in the DFT code's r²SCAN+rVV10, shifted by a fit to the scale of the DFT code's r²SCAN, and partly on a structure that a learned potential relaxed, and DFT didn't.", "DFT often gives a metal weak moments that the real one lacks, so this one's may not be real."]}, "run_times": {"this_property": ["r²SCAN finite-difference Γ-point phonons with their ground state (14 atoms, 7×7×7 k-mesh, spin-polarised): 3.2 min on 16 vCPUs (AMD EPYC)."]}}